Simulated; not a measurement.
{"formula": "Rb2InNp3O12", "space_group": "C2/m", "property": "magnetic ground state among collinear orders", "method": {"name": "r²SCAN+U (U = 1 eV on Np)", "program": "dft", "known_error": "Our tests don't give its error for the magnetic order of a compound of Np or Pu, and it can choose the wrong order, or give one to a crystal that really has none."}, "notes": ["The moments are spins alone, and a site's is that within a sphere whose radius is about 0.4 of its atom's shortest bond.", "A label such as Np2 counts that element's sites, in the structure's order.", "The values with spin–orbit coupling rest on a further run, with no atom moved and the spins started along c. All the others leave it out. A small change in an actinide's spin doesn't show that the coupling matters little.", "The moments on neptunium are the spins alone, without the orbital moment, which opposes the spin and is usually as large or larger. The real moments on neptunium, and their order, may be quite different, or they may vanish.", "With spin–orbit coupling a gap in r²SCAN+U is usually too narrow, so it needn't be nearer the real one than the gap without.", "With a U, an order of the f orbitals can distort a crystal far more than it really does."], "caution": "Some of these results are doubtful; see the notes after them.", "values": {"magnetic_order": "antiferromagnetic", "kind_of_order_is_decided_in_this_method": true, "net_moment_μB_per_formula_unit": 0.0, "site_moments_μB": {"Np2": [0.97, -0.97], "O4": [0.04, -0.04]}, "with_spin_orbit": {"sizes_of_spin_moments_μB": {"Np": {"from": 0.0, "to": 0.9}}}, "without_it_on_the_same_k_points": {"sizes_of_spin_moments_μB": {"Np": {"from": 0.0, "to": 0.97}}}, "list_of_orders": [{"order": "the ground state's order (spins opposed in all of the Np2–Np2 pairs at 3.93 Å, all at 6.44 Å and all at 6.88 Å)", "energy_meV_per_magnetic_atom": -6.3}, {"order": "spins opposed in all of the Np2–Np2 pairs at 3.93 Å, all at 6.44 Å and none at 6.88 Å", "energy_meV_per_magnetic_atom": -6.1}, {"order": "spins opposed in all of the Np2–Np2 pairs at 3.93 Å, none at 6.44 Å and all at 6.88 Å", "energy_meV_per_magnetic_atom": -5.8}, {"order": "spins opposed in all of the Np2–Np2 pairs at 3.93 Å, none at 6.44 Å and none at 6.88 Å", "energy_meV_per_magnetic_atom": -5.6}, {"order": "parallel spins", "energy_meV_per_magnetic_atom": 0}]}, "structure": {"cell": {"a": 12.881, "b": 7.865, "c": 7.612, "beta": 122.05}, "sites": [["Rb", "4i", 0.3905, 0, 0.6534], ["In", "2a", 0, 0, 0], ["Np", "2c", 0, 0, 0.5], ["Np", "4e", 0.25, 0.25, 0], ["O", "4i", 0.0666, 0, 0.3268], ["O", "4i", 0.3177, 0, 0.0705], ["O", "8j", 0.1204, 0.1877, 0.6793], ["O", "8j", 0.129, 0.1988, 0.0669]], "relaxed_in": "r²SCAN+U (U = 1 eV on Np)", "starting_structure": "a calculated one from the Alexandria database"}, "ground_state": {"method": "r²SCAN+U", "program": "dft", "energy_above_hull_meV_per_atom": 51}, "notes_on_the_results": {"notes": ["By their coarse meshes of k-points, the list's energies can be several meV off.", "The crystal's relaxation began in space group R-3m with 18 atoms in the primitive cell, and didn't keep that symmetry.", "Spins are opposed in all of the Np2–Np2 pairs at 3.93 Å. The spins form alternating (110) layers, 3.2 Å apart.", "This is the lowest state found from ten collinear starts. The list's distances and energies, per magnetic atom, are from rougher runs with fewer k-points, on the structure relaxed from parallel spins. With the full k-points, and relaxed only where that promised a gain, this state lies 6.4 meV per magnetic atom below parallel spins. Relaxing this order promised next to no gain, so its structure is the one to which the parallel start relaxed. The list leaves out further states, from −2.9 up. The atoms that count as magnetic here are 2/3 of the Np.", "The electrons with a U may settle in several states, and this is the lowest that a search found in this cell. The orbitals with a U have less symmetry than the starting structure, and the atoms were free to follow. A run that starts from free atoms' orbitals, with high parallel spins, ends instead in a metal. That lies 17 meV per atom above the lowest state that a search of the orbitals finds, with both on a starting guess that a learned potential had relaxed and DFT hadn't."]}}